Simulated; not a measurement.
{"formula": "C4H6MnO5", "space_group": "Pna2_1", "property": "magnetic ordering temperature, exchange couplings and magnons", "method": {"name": "r²SCAN+U+rVV10 (U = 1.7 eV on Mn) fit to collinear orders' energies, with a classical Monte Carlo", "program": "The DFT code and UppASD 6.0.2", "known_error": "On oxides and fluorides with a U it was mostly too low, and came within a quarter of the measured ordering temperature for 7 of 9 in our first test but only 1 of 11 in a second, where it gave 0.1 to 2 times the measured one, and it was far too high for a ferromagnetic iodide."}, "notes": ["The couplings are from the energies of collinear orders, with the relaxed crystal held. 15 runs were made, in cells of up to 128 atoms. The k-meshes have 8 to 27 points.", "The magnons are from linear spin-wave theory without anisotropy.", "The Curie–Weiss temperature is much rougher than an ordering temperature, and can have the wrong sign where couplings compete.", "A coupling's neighbours are the number of such pairs that an atom of its first site has, on average.", "With the same couplings, quantum spins S would have mean-field and Curie–Weiss temperatures (S + 1)/S times as large as these classical ones.", "With a U the couplings and magnons may still be too strong. Classical spins order too low, which can hide that in the temperature.", "The remaining notes are on the crystal's structure and ground state.", "In our tests on oxides of divalent Mn or Ni, the gap in r²SCAN with a U was mostly too narrow, by up to 1.8 eV.", "r²SCAN+U+rVV10 can choose the wrong magnetic order, or give one to a crystal that really has none."], "values": {"neel_temperature_K": 14, "mean_field_temperature_K": 25, "curie_weiss_temperature_K": -26, "model_keeps_the_order": true, "magnon_bandwidth_meV": 2.6, "fastest_magnon_speed_km_per_s": 1.4, "slowest_magnon_speed_km_per_s": 0.79, "mean_spins_with_what_they_induce_μB": {"Mn": 5.0}, "chief_couplings": [{"pair": "Mn–Mn", "distance_Å": 4.06, "neighbours": 2, "spins": "opposed", "J_meV": -2.45}, {"pair": "Mn–Mn", "distance_Å": 6.29, "neighbours": 2, "spins": "opposed", "J_meV": -0.83}, {"pair": "Mn–Mn", "distance_Å": 6.29, "neighbours": 2, "spins": "opposed", "J_meV": 0.02}, {"pair": "Mn–Mn", "distance_Å": 6.89, "neighbours": 2, "spins": "parallel", "J_meV": -0.01}, {"pair": "Mn–Mn", "distance_Å": 7.48, "neighbours": 2, "spins": "parallel", "J_meV": -0.01}, {"pair": "Mn–Mn", "distance_Å": 7.5, "neighbours": 2, "spins": "parallel", "J_meV": -0.03}]}, "structure": {"cell": {"a": 8.054, "b": 8.24, "c": 9.45}, "sites": [["Mn", "4a", 0.2172, 0.2177, 0], ["H", "4a", -0.0042, 0.3563, 0.2389], ["H", "4a", 0.0302, 0.7528, 0.9839], ["H", "4a", 0.0027, 0.0441, 0.1573], ["H", "4a", 0.1566, 0.1815, 0.405], ["H", "4a", 0.1606, 0.3404, 0.5316], ["H", "4a", 0.1818, -0.0011, 0.2177], ["C", "4a", 0.0345, 0.4484, 0.8824], ["C", "4a", 0.0668, 0.4128, 0.3239], ["C", "4a", 0.0902, 0.2876, 0.4443], ["C", "4a", 0.2375, 0.4595, 0.2661], ["O", "4a", 0.029, 0.6507, 0.4713], ["O", "4a", 0.1205, 0.032, 0.1329], ["O", "4a", 0.1794, 0.0715, 0.82], ["O", "4a", 0.1855, 0.4354, 0.8515], ["O", "4a", 0.2052, 0.8752, 0.6648]], "relaxed_in": "r²SCAN+U+rVV10 (U = 1.7 eV on Mn)", "starting_structure": "a measured one from the Crystallography Open Database"}, "ground_state": {"method": "r²SCAN+U+rVV10", "program": "dft", "energy_above_hull_meV_per_atom": 92, "magnetic_order": "antiferromagnetic"}, "notes_on_the_results": {"notes": ["They are fitted to E = −Σ J e·e over pairs of unit vectors, so a positive J favours parallel spins. There are 7 couplings, out to 8.0 Å, which take in those of longer bonds. Of the couplings, 1 is too small to tell from none, and taken as none. The fit has no separate term for one bond within that reach, at 8.05 Å, so its coupling is either missing or taken in by others. The fit misses the energies by 0.00 meV per spin, where those energies span 6.5 meV per spin.", "All of one atom's couplings add up to: Mn +6.42 meV. In such a sum each counts as positive where it favours this order. In the model, parallel spins lie 6.5 meV per spin above this order, with the structure held.", "In the model this order is stable against every small turn, so no spiral, canting or other order lies lower."]}, "run_times": {"this_property": ["r²SCAN+U+rVV10 single point, 15 runs (spin-polarised): from 22 s (64 atoms, 3×3×3 k-mesh) to 37 s (128 atoms, 8 k-points) on 16 vCPUs (AMD EPYC), summing to 7.2 min.", "UppASD, classical Heisenberg Monte Carlo temperature scan with the model's ground state and spin waves (4 spins and 24 couplings per cell, supercells of some thousands of spins): 37 s on 16 vCPUs (AMD EPYC).", "Together these used 2.1 vCPU-hours."]}}